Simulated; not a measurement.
{"formula": "Na2MnOsO6", "space_group": "I4/m", "property": "electric field gradients and quadrupole couplings", "method": {"name": "r²SCAN+U (U = 1.7 eV on Mn)", "program": "dft", "known_error": "These runs use the DFT code's usual PAW data, as the ground state did."}, "notes": ["The gradients are for atoms at rest. Vzz is the tensor's principal value of largest size. A coupling is the size of eQVzz/h, for the isotope's tabulated quadrupole moment Q (Stone, IAEA, INDC(NDS)-0833, 2021). A site's number counts its element's sites in the structure's order.", "Spin–orbit coupling is left out, which can move the gradients at and beside Os. In our tests it moved some heavy elements' by next to nothing, and Bi's in Bi₂Se₃ by over half.", "We haven't compared a gradient at Os with measurement, so the known error doesn't cover it.", "The gradients are those of the magnetic state, whose order, uneven filling of the orbitals or slight distortion can give a site a gradient or an asymmetry that the structure's symmetry forbids. Where it makes a site's atoms differ, the largest is given. An NQR line leaves out the hyperfine field of that order, which would split it.", "The gradient at Os depends on how its open d shell is filled, which spin–orbit coupling, left out here, can change. In our tests on four salts of Fe with nearly degenerate d orbitals, the splittings were mostly 1.6 to 3 times too large.", "The remaining notes are on the crystal's structure and ground state.", "r²SCAN+U can choose the wrong magnetic order, or give one to a crystal that really has none."], "caution": "Some of these results are doubtful; see the notes after them.", "values": {"sites": {"Na": {"Vzz_1e21_V_per_m2": -0.88, "asymmetry": 0.0, "isotope": "23Na", "quadrupole_coupling_size_MHz": 2.22, "highest_NQR_line_MHz": 1.11}, "Mn": {"Vzz_1e21_V_per_m2": -1.69, "asymmetry": 0.0, "isotope": "55Mn", "quadrupole_coupling_size_MHz": 13.5, "highest_NQR_line_MHz": 4.06}, "Os": {"Vzz_1e21_V_per_m2": -6.45, "asymmetry": 0.0, "Vzz_axis": "along c (towards a neighbouring O)", "isotope": "189Os", "quadrupole_coupling_size_MHz": 134, "highest_NQR_line_MHz": 67.0}, "O1": {"Vzz_1e21_V_per_m2": 3.35, "asymmetry": 0.0, "isotope": "17O", "quadrupole_coupling_size_MHz": 2.08, "highest_NQR_line_MHz": 0.623}, "O2": {"Vzz_1e21_V_per_m2": 6.91, "asymmetry": 0.23, "isotope": "17O", "quadrupole_coupling_size_MHz": 4.28, "highest_NQR_line_MHz": 1.27}}}, "structure": {"cell": {"a": 5.202, "c": 8.065}, "sites": [["Na", "4d", 0, 0.5, 0.25], ["Mn", "2a", 0, 0, 0], ["Os", "2b", 0, 0, 0.5], ["O", "4e", 0, 0, 0.2704], ["O", "8h", 0.1895, 0.3147, 0]], "relaxed_in": "r²SCAN+U (U = 1.7 eV on Mn)", "starting_structure": "a calculated one from the Open Quantum Materials Database"}, "ground_state": {"method": "r²SCAN+U", "program": "dft", "energy_above_hull_meV_per_atom": 52, "magnetic_order": "ferromagnetic"}, "notes_on_the_results": {"notes": ["By Löwdin's projections in the DFT code, Os's d orbitals hold 5.51 electrons, and dxy + dx²−y² − (dxz + dyz)/2 − dz² is +0.10, with z along the axis of Vzz. These counts move charge from anions to cations, so they compare only between sites with like neighbours, and to about 0.03 electron. A positive imbalance makes Vzz more positive, but uneven p orbitals, which aren't counted, often outweigh it.", "At Na, Mn, O1 and O2, a coarser mesh of k-points may change the gradient by up to a quarter, or by 0.04 × 10²¹ V/m² where it is small.", "The remaining notes are on the crystal's structure and ground state.", "The electrons with a U may settle in several states, and this is the lowest that a search found in this cell.", "The crystal comes out as a metal with its U, which suits insulators: a U favours moments, and an order of charges or orbitals that would open a gap can be missed."]}, "run_times": {"this_property": ["r²SCAN+U single point with electric field gradients (10 atoms, 16×16×16 k-mesh, spin-polarised): 53 s on 16 vCPUs (Intel Xeon).", "r²SCAN+U single point with electric field gradients on a coarser k-mesh as a check (10 atoms, 12×12×12 k-mesh, spin-polarised): 93 s on 4 vCPUs (Intel Xeon).", "r²SCAN+U single point (10 atoms, 864 k-points, spin-polarised): 33 s on 16 vCPUs (Intel Xeon).", "Together these used 29 vCPU-minutes."]}}